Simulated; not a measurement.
{"formula": "Ni12ZnSn3", "space_group": "P4/mmm", "property": "magnetic ground state among collinear orders", "method": {"name": "r²SCAN", "program": "dft", "known_error": "On metals of V to Ni other than oxides and halides in our tests, it told rightly whether a magnet has a net moment or is an antiferromagnet in 82 of 96, made strong magnets' net moments 14% too large on average, and gave moments to 13 of 22 that have no magnetic order. Its competing phases and elements may have used any of our builds. Put on one zero, their energies agreed within 0.13 meV per atom in nine of ten, but about one magnetic run in fifty ended in another state."}, "notes": ["The moments are spins alone, and a site's is that within a sphere whose radius is about 0.4 of its atom's shortest bond.", "A label such as Ni1 counts that element's sites, in the structure's order.", "The values with spin–orbit coupling rest on a further run, with no atom moved and the spins started along c. All the others leave it out.", "Moments that are too large can reverse the polarisation's sign, as they do in iron.", "In our tests r²SCAN made most magnetic metals' net moments too large, a few by over half. A weak moment can be several times too large, and even a large one may not be real."], "caution": "Some of these results are doubtful; see the notes after them.", "structure": {"cell": {"a": 3.668, "c": 14.48}, "sites": [["Ni", "1a", 0, 0, 0], ["Ni", "1b", 0, 0, 0.5], ["Ni", "2g", 0, 0, 0.2455], ["Ni", "4i", 0, 0.5, 0.1149], ["Ni", "4i", 0, 0.5, 0.3716], ["Zn", "1c", 0.5, 0.5, 0], ["Sn", "1d", 0.5, 0.5, 0.5], ["Sn", "2h", 0.5, 0.5, 0.2423]], "relaxed_in": "r²SCAN", "starting_structure": "a calculated one, made by putting other elements into a structure from the Materials Project or the Crystallography Open Database and relaxing it with the learned potential PET-OMat"}, "values": {"magnetic_order": "ferromagnetic", "kind_of_order_is_decided_in_this_method": false, "net_moment_μB_per_formula_unit": 2.25, "magnetisation_T": 0.13, "site_moments_μB": {"Ni1": 0.6, "Ni2": 0.05, "Ni3": 0.12, "Ni4": 0.36, "Ni5": 0.09}, "spin_polarisation_at_fermi_level_percent": -63, "with_spin_orbit": {"sizes_of_spin_moments_μB": {"Ni": {"from": 0.03, "to": 0.59}}, "net_spin_moment_μB_per_formula_unit": 2.09}, "without_it_on_the_same_k_points": {"sizes_of_spin_moments_μB": {"Ni": {"from": 0.03, "to": 0.6}}, "net_spin_moment_μB_per_formula_unit": 2.12}, "list_of_orders": [{"order": "parallel spins", "energy_meV_per_magnetic_atom": 0}, {"order": "spins opposed in none of the Ni1–Ni1 pairs at 3.67 Å and all of the Ni4–Ni4 pairs at 11.15 Å", "energy_meV_per_magnetic_atom": 0.6}, {"order": "spins opposed in half of the Ni1–Ni1 pairs at 3.67 Å and none of the Ni4–Ni4 pairs at 11.15 Å (0.3 μB on only 3/5 of the Ni)", "energy_meV_per_magnetic_atom": 32}]}, "ground_state": {"method": "r²SCAN", "program": "dft", "energy_above_hull_meV_per_atom": 16}, "notes_on_the_results": {"notes": ["By their coarse meshes of k-points, the list's energies can be several meV off.", "The polarisation is averaged over about 0.1 eV, and is negative since it favours the minority spin.", "The magnetic order is undecided, since the lowest states are too close to rank with confidence. One of them has opposed spins and no net moment, and the values are for another.", "This is the lowest state found from 16 collinear starts. The list's distances and energies, per magnetic atom, are from rougher runs with fewer k-points, on the structure relaxed from parallel spins. With the full k-points, and relaxed only where that promised a gain, the best other state lies 1.1 meV per magnetic atom higher. The list leaves out further states, from +33 up. The atoms that count as magnetic here are 5/12 of the Ni."]}}